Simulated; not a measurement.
{"step": "ZrI4* → ZrI3* + I*", "face": "D0₂₃-ZrAl₃(110)", "about": "Part of a network of reactions for the thermal atomic layer deposition of ZrAl3 on itself. The slab was cut from the crystal at rev-vdW-DF2's lattice (a = 4.007, c = 17.296 Å), and is 8.6 Å thick, with its lowest 57% of atoms held and Al outermost. In rev-vdW-DF2 it had the lowest surface energy of 26 endings of 5 low-index faces that aren't polar, each in its smallest cell, at chemical potentials midway between those of the film's equilibria with its two neighbouring solids. In rev-vdW-DF2's tests of this slab with Cl, CO and an adatom, a finer k-mesh than the energies' moved an energy of adsorption by up to 0.03 eV (1.9%), a wider cell (where the site was the same) by 0.01 eV (0.7%), and more held layers by 0.05 eV (3.6%), where the percentages are of those energies' mean size. The film is taken to be this form of the crystal, though it may grow in another, or be amorphous.", "method": "Plane-wave PAW DFT in our DFT code. rev-vdW-DF2 made the structures and vibrations, from starts that learned potentials proposed, and r²SCAN+rVV10, optB88-vdW and RPBE are single points on those structures. optB88-vdW is close kin to rev-vdW-DF2, so their agreement shows little, and RPBE has no dispersion, so it binds large fragments too weakly. A star marks what is adsorbed. Each fragment is alone in its cell on a clean face, where a film that grows is crowded and rough. Energies are electronic, with no zero-point energy unless they say so. The slab is Al66Zr18, with its lowest 48 atoms held, in a cell of 1.47 nm² by 25 Å, with a dipole correction. Its k-mesh is 2×2 shifted for structures and 3×3 shifted for energies, which are extrapolated from a Gaussian smearing of 0.2 eV. Each energy had a search for lower electronic states. rev-vdW-DF2's also tested for a magnet, and the other methods have spin only where it found one. Wavenumbers are with the slab held still, so by the reduced mass the stretch of a bond to one of its atoms is too low, by up to about half where that atom is much the lighter. Reactants and products are each at their lowest found, and apart, from runs that aren't among those timed here. For a metal complex that any cycle doses, a whole silane, H2, O2, O3 and N2O, that is only among the forms in which it lands from the gas. Free molecules and solids were relaxed in rev-vdW-DF2 too, in cells and meshes of their own, and each method has one cutoff for them and the slab. Atoms count as bonded within 1.22 times the sum of their covalent radii plus 0.1 Å, and hollows of different stacking aren't told apart.", "search": "The learned potential PET-MAD began 18 scans and 40 guesses with the bonds half made, and refined the lowest, which it also tried at 24 other places. Another learned potential climbed from 32 copies of the lowest tops. DFT tried 3 of the lowest paths, and a lower one may exist. Moves between sites and conformers are taken to be faster than the step. One calculator jumped between all these structures, which is the likely cause of any warning on its trajectory's energy.", "known_errors": ["Against 15 barriers of small molecules on Ru, Rh, Ir and NiAl, derived from measurements (three are those of functionals that match molecular beams, one of them RPBE), the mean absolute error was 0.41 eV (46% of the mean size) in rev-vdW-DF2, 0.50 (55%) in r²SCAN+rVV10, 0.35 (39%) in optB88-vdW and 0.16 (18%) in RPBE. On average rev-vdW-DF2 put the 7 from the gas 0.56 eV (77%) too low, the 5 splittings on the surface 0.29 eV (31%) too low and the 3 recombinations 0.28 eV (22%) too high. In rev-vdW-DF2, 29 differences between them of over 0.2 eV (0.87 on average) were 58% off, and 86% had the right sign. So rev-vdW-DF2 missed our pass mark (0.2 eV and 25%, with differences under 50% off and 85% right in sign). RPBE met it. Trends between faces are barely tested. No measured case had a halogen, a precursor or a large ligand, or was on Mo or a silicide.", "In all 26 whole reactions that were checked against tabulated enthalpies (of metal halides, carbonyls and RuO₄), all four methods put the way from the gaseous precursor to the film too far uphill, by a mean 1.6 to 1.9 eV a molecule (47% to 57% of the mean size). Their spread doesn't show this error, and how it's shared among the steps is unknown.", "A random 162 steps were searched again on PET-MAD alone, about three times as hard and from another seed. In rev-vdW-DF2 its top was over 0.1 eV lower (about 14% of a typical barrier) in 24, and that much higher in 11. Only 10 of the lower ones were converged saddles that lead to the products, and those were at most 0.5 eV lower.", "As a test of the program alone, VASP made r²SCAN+rVV10 single points on the same structures for 1099 steps of smaller fragments without spin. Its barriers differed from our DFT code's by a mean 0.004 eV (0.6% of their mean size), and by at most 0.03."], "outcome": "The top is a saddle that was converged on DFT's forces, with a negative curvature along its mode. DFT relaxations from its two sides gave the structures before and after it. Those could stop at 0.05 eV/Å, so either may be a shelf and no true minimum.", "top_above_the_free_molecule_eV": {"rev-vdW-DF2": -2.19, "r²SCAN+rVV10": -2.26, "optB88-vdW": -2.16, "RPBE": -0.82, "range": "1.44 eV, 78% of their mean size (0.10 eV without RPBE)", "signs": "agree"}, "reaction_energy_eV": {"rev-vdW-DF2": 0.07, "r²SCAN+rVV10": 0.09, "optB88-vdW": 0.07, "RPBE": -0.14, "range": "0.23 eV, of values near zero (0.02 eV without RPBE)", "signs": "differ, but only by RPBE's"}, "in_rev-vdW-DF2": {"apart": {"ZrI4*": "Zr to 4 Al and 1 Zr; I to 1 Al (×4)", "ZrI3*": "Zr to 5 Al; I to 1 Al (×3)", "I*": "I to 2 Al"}, "along_the_path": {"before": {"eV_against_the_top_on_the_structures_mesh": -0.33, "parting_Zr1–I4_Å": 2.94, "bonded": "Zr to 5 Al; I to 1 Al (×4)"}, "top": {"eV_against_the_top_on_the_structures_mesh": 0.0, "parting_Zr1–I4_Å": 4.11, "bonded": "Zr to 5 Al; I to 1 Al (×3); I to 2 Al"}, "after": {"eV_against_the_top_on_the_structures_mesh": -0.23, "parting_Zr1–I4_Å": 4.97, "bonded": "Zr to 5 Al and 1 Zr; I to 1 Al (×3); I to 2 Al and 1 Zr"}}, "at_the_top": {"bonds_to_the_slab_Å": {"Zr1–Al(s)": [2.84, 2.95, 2.96, 3.06, 3.11], "I2–Al(s)": [2.94], "I3–Al(s)": [2.83], "I4–Al(s)": [2.79, 2.95], "I5–Al(s)": [2.86]}, "own_bonds_Å": {"Zr1–I2": 2.85, "Zr1–I3": 2.94, "Zr1–I5": 2.9}, "bader_charge_e": -1.14, "bader_charges_e": {"Zr1": 1.3, "I3": -0.6, "I4": -0.66, "I5": -0.6}, "work_function_eV": {"clean": 4.21, "with_it": 4.58}, "largest_move_of_a_slab_atom_Å": 0.3, "wavenumbers_cm-1": "26i 19 25 30 41 47 51 53 68 71 94 96 139 164 185", "structure_Å": "Zr1 0.00 0.00 1.43; I2 0.25 2.59 2.61; I3 -2.73 -0.21 2.51; I4 3.94 0.33 2.54; I5 0.58 -2.39 2.96; Al(s) 0.04 0.01 -1.41; Al(s) 0.61 -2.57 0.11; Al(s) 2.57 -0.50 0.06; Al(s) -0.52 2.58 -0.23; Al(s) -2.53 0.55 -0.21; Al(s) 4.57 1.54 0.11"}}, "run_times": ["a search for a fragment's poses with the learned potential PET-MAD (89 atoms): 1,055 s on 16 vCPUs (Intel Xeon).", "a search for a step's saddles with the learned potential PET-MAD (89 atoms): 1,731 s on 16 vCPUs (Intel Xeon).", "rev-vdW-DF2 search for a saddle and its ends in our DFT code, with the learned potential PET-MAD choosing the steps (89 atoms): 1,189 s on 16 vCPUs (AMD EPYC).", "rev-vdW-DF2 relaxation of a slab in our DFT code (84 atoms): 34 s on 16 vCPUs (Intel Xeon).", "rev-vdW-DF2 single point on a slab in our DFT code, with a search for lower electronic states, 3 runs (84 to 89 atoms): 63 to 549 s each on 16 vCPUs (AMD EPYC, Intel Xeon).", "r²SCAN+rVV10 single point on a slab in our DFT code, with a search for lower electronic states, 2 runs (84 to 89 atoms): 99 to 236 s each on 16 vCPUs (AMD EPYC, Intel Xeon).", "optB88-vdW single point on a slab in our DFT code, with a search for lower electronic states, 2 runs (84 to 89 atoms): 56 to 70 s each on 16 vCPUs (AMD EPYC).", "RPBE single point on a slab in our DFT code, with a search for lower electronic states, 2 runs (84 to 89 atoms): 31 to 41 s each on 16 vCPUs (AMD EPYC).", "searches for saddles and their ends with a learned potential, and not DFT (89 atoms): 12 s on one shared H100.", "rev-vdW-DF2 force constants of an adsorbate by finite differences in our DFT code (89 atoms): 390 s on 16 vCPUs (Intel Xeon)."]}